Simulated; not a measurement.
{"material": "amorphous SiO₂/largely crystalline HfO₂ with an oxide layer of 50% Ge and 50% V, at 3.6×10¹⁴ cations/cm²", "family": "thinner and thicker dipole layers between amorphous silica and largely crystalline hafnia", "design": {"dopant": "V", "codopant": "Ge", "share": 50, "cations": 4}, "added_cations_1e14_per_cm2": {"Ge": 1.81, "V": 1.81}, "method": "Learned potentials made this structure. NEP89 quenched the two films, and PET-MAD relaxed them, and then, with every mass set to 25 u, melted the middle of the stack at 5000 K, held it at 3200 K for 4.5 ps, cooled it to 1400 K in 9 ps and then to 100 K, and relaxed it. r²SCAN at 500 eV (PAW, Γ point, dipole correction) then relaxed it for up to 12 steps, towards 0.12 eV/Å. Atoms tagged 0 stayed where the potentials put them, and those tagged 2 moved as one body. The undoped stacks' and crystalline oxides' values were calculated beforehand in the DFT code, with the same PAW files. A threshold shift is the vacuum step of a blank, which is the same stack with a layer of HfO₂, less this stack's. The blank's layer has as many cations as this one. What HSE06 adds to the blank is taken from a blank with eight. No cell was tested for whether bonds still join the silica to the hafnia.", "check_against_measurements": "At this dose the method failed its check. With La, Al and Y, mean shifts from the blank were 0.165 V off, where predicting no shift gives 0.166, though the three came out in the measured order. From the stack with no layer, which wasn't the check's zero, they were 0.05 V off. The measured values were interpolated or scaled from other doses, and the other elements and quantities are unchecked at this one. No measured shift was compared for Ge. No measured shift was compared for V.", "limits": "There is no silicon channel, gate metal or fixed charge, and the layer was put at the interface by hand. The potentials have no explicit long-range electrostatics. PET-MAD's energies favour large dipoles more than r²SCAN's do, so it probably exaggerates differences between layers. The slab's free faces can set its gap. The melt's height is fixed by an assumed volume for each oxide, which the added thickness mostly repeats.", "note": "This is one small glass. Its step scatters from glass to glass by 0.6 to 1.2 V, depending on the layer, so only the mean of many is a prediction. A state's shares are as the DFT code divides it among the atoms, and another division would give other shares.", "zero_of_the_shifts": "The blank only adds HfO₂ to HfO₂, which should shift nothing, yet its vacuum step lies 0.21 ± 0.05 V from that of the stack with no layer, for an unknown cause. So the zero of these shifts is unsure by about that much, and those from the blank were mostly more negative than the measured ones. This layer's mean shift is negative from the blank and positive from the stack with no layer, so the calculation doesn't show which way it moves a threshold.", "threshold_shift_of_all_cells_V": {"mean": -0.14, "standard_error": 0.072, "cells": 121, "mean_from_the_stack_with_no_layer": 0.063}, "r2SCAN": {"vacuum_step_hafnia_less_silica_eV": -1.382, "slab_gap_eV": 2.628, "highest_filled_state_shares": {"O": 0.94, "Si": 0.0, "Hf": 0.04, "Ge": 0.01, "V": 0.01}, "lowest_empty_state_shares": {"O": 0.27, "Si": 0.0, "Hf": 0.03, "Ge": 0.0, "V": 0.7}, "threshold_shift_V": -0.573, "largest_force_left_eV_per_angstrom": 0.095, "dopants": {"Ge": {"effective_coordination_number": 4.38, "oxygen_bond_angstrom": 1.802, "share_of_its_oxygens_on_Si": 0.11, "share_of_its_oxygens_on_Hf": 1.0}, "V": {"effective_coordination_number": 3.77, "oxygen_bond_angstrom": 1.706, "share_of_its_oxygens_on_Si": 0.0, "share_of_its_oxygens_on_Hf": 0.86}}, "Si_O_Si_bridges": 47, "oxygens_on_one_Si": 2, "O_O_bonds": 0}, "structure_from_the_learned_potentials": {"cell_angstrom": [10.5, 10.5, 28.0], "elements": "O O O O O Si O Si O O O O Si O Si O Si O Si O O O O Si O Si Si Si O Si O O O Si O Si Si O Si Si O O Si O O Si O Si O O O O O O O Si Si O O O O Si O O O O O O Si O O Si O O O O Hf O Hf Hf Hf Hf O O O O O O O Hf O O O O O O Hf O Hf Hf O O O O O O Hf O O O O Hf O Hf O O O Hf O Hf O O O O Hf O O O O O Hf Hf Hf O O Hf Hf O O Hf O Hf Hf Hf Ge O O O O O O O V V O Ge O", "tags": "1110100010101001100111111110100100011111110100100011001110100000010000101121112222212122212111212212111121221121212122222211221222121111121121121111111111111", "positions_angstrom": [[3.951, 2.029, 10.017], [2.668, 7.763, 9.893], [5.806, 5.969, 11.48], [7.817, 4.798, 7.943], [10.407, 3.854, 12.03], [1.522, 1.25, 6.192], [5.402, 3.393, 7.686], [4.64, 0.647, 6.324], [1.897, 1.984, 15.435], [2.52, 8.545, 5.372], [4.156, 4.774, 9.707], [1.077, 5.396, 6.673], [4.336, 0.598, 9.345], [9.558, 6.74, 7.904], [8.636, 4.002, 6.787], [9.514, 0.92, 9.264], [3.028, 7.721, 11.481], [3.071, 0.876, 6.078], [10.462, 2.067, 8.546], [4.223, 8.707, 11.966], [1.765, 8.28, 12.312], [7.684, 6.74, 9.84], [4.141, 0.95, 12.38], [9.723, 5.207, 11.457], [0.136, 1.175, 11.57], [0.209, 8.211, 11.903], [4.998, 10.136, 11.909], [1.106, 8.886, 6.09], [8.248, 5.409, 12.092], [4.436, 5.568, 5.691], [0.708, 10.421, 5.63], [0.727, 2.887, 9.714], [4.964, 9.688, 5.69], [10.241, 6.297, 6.485], [1.336, 2.779, 5.587], [7.847, 9.443, 12.748], [4.457, 5.133, 11.256], [8.36, 10.421, 11.543], [3.737, 2.328, 11.617], [9.716, 0.158, 10.703], [3.32, 6.157, 11.814], [9.582, 4.98, 9.862], [2.011, 4.146, 6.219], [10.424, 9.179, 10.607], [1.316, 8.785, 7.716], [4.153, 4.334, 8.171], [2.199, 2.675, 11.952], [5.995, 3.208, 6.162], [0.04, 7.7, 5.707], [4.352, 5.691, 7.312], [1.871, 8.22, 18.703], [10.468, 6.63, 11.661], [7.597, 3.036, 6.056], [9.241, 5.176, 5.818], [2.963, 10.24, 9.251], [0.735, 2.648, 11.302], [7.291, 6.55, 11.422], [9.753, 3.099, 7.528], [7.497, 7.935, 12.217], [5.626, 4.54, 5.297], [3.855, 8.33, 7.611], [4.02, 8.399, 5.982], [4.667, 7.1, 5.245], [5.421, 1.825, 5.558], [1.115, 1.322, 7.737], [5.381, 10.368, 10.346], [2.792, 3.655, 7.572], [5.012, 0.698, 7.908], [2.661, 8.774, 8.634], [3.067, 4.83, 5.177], [4.531, 3.693, 12.015], [8.626, 5.834, 8.873], [9.866, 8.173, 16.143], [5.815, 5.653, 19.2], [2.222, 2.037, 22.821], [4.026, 7.661, 17.325], [0.319, 9.397, 18.741], [7.085, 7.608, 17.298], [7.472, 8.435, 22.394], [2.221, 5.848, 21.299], [0.472, 8.436, 22.397], [0.472, 3.184, 22.397], [7.472, 6.962, 21.006], [3.582, 10.142, 17.021], [0.471, 9.686, 20.812], [2.182, 0.262, 19.14], [0.473, 1.713, 21.007], [5.723, 7.29, 22.821], [0.472, 4.436, 20.814], [0.523, 4.49, 18.711], [9.22, 9.729, 22.768], [9.817, 8.856, 13.112], [2.322, 5.248, 19.173], [9.123, 8.314, 18.755], [9.221, 2.037, 22.82], [10.227, 1.192, 14.23], [3.973, 8.435, 22.398], [7.471, 1.712, 21.006], [4.099, 4.313, 18.416], [5.721, 5.848, 21.299], [9.333, 5.723, 19.145], [0.291, 0.174, 17.042], [5.548, 8.235, 19.106], [1.794, 9.485, 14.969], [2.222, 7.288, 22.823], [9.162, 0.341, 19.154], [5.721, 0.599, 21.296], [9.222, 7.288, 22.822], [5.748, 0.309, 19.105], [1.013, 2.59, 18.173], [3.97, 4.434, 20.815], [3.417, 8.535, 15.607], [7.471, 9.686, 20.811], [9.008, 6.764, 17.336], [3.97, 9.685, 20.813], [4.974, 5.35, 16.97], [2.219, 9.73, 22.771], [2.221, 0.6, 21.297], [0.472, 6.963, 21.008], [9.222, 0.6, 21.295], [5.722, 2.039, 22.821], [5.721, 4.48, 22.773], [5.243, 8.889, 14.992], [7.109, 10.245, 16.947], [7.472, 3.184, 22.397], [3.972, 1.712, 21.008], [0.999, 4.373, 14.45], [3.971, 6.961, 21.01], [7.47, 4.435, 20.814], [2.219, 4.479, 22.774], [5.808, 1.535, 17.489], [9.222, 5.849, 21.298], [7.25, 9.27, 18.716], [5.683, 1.194, 15.46], [7.903, 5.155, 17.034], [2.283, 1.257, 17.292], [3.646, 9.12, 18.805], [9.221, 4.478, 22.77], [3.867, 2.393, 17.577], [10.368, 9.667, 14.995], [5.722, 9.73, 22.77], [9.51, 1.79, 17.788], [7.522, 4.146, 18.661], [3.972, 3.184, 22.398], [6.443, 10.154, 15.223], [2.466, 6.744, 15.163], [6.289, 10.094, 12.852], [2.572, 4.457, 16.695], [9.975, 2.957, 16.105], [8.021, 9.77, 14.406], [5.761, 3.157, 18.821], [7.637, 2.369, 17.417], [0.468, 2.614, 14.821], [1.62, 5.38, 15.74], [9.31, 3.237, 19.102], [5.574, 6.811, 17.797], [0.309, 5.671, 16.946]]}, "structure_after_r2SCAN": {"cell_angstrom": [10.5, 10.5, 28.0], "elements": "O O O O O Si O Si O O O O Si O Si O Si O Si O O O O Si O Si Si Si O Si O O O Si O Si Si O Si Si O O Si O O Si O Si O O O O O O O Si Si O O O O Si O O O O O O Si O O Si O O O O Hf O Hf Hf Hf Hf O O O O O O O Hf O O O O O O Hf O Hf Hf O O O O O O Hf O O O O Hf O Hf O O O Hf O Hf O O O O Hf O O O O O Hf Hf Hf O O Hf Hf O O Hf O Hf Hf Hf Ge O O O O O O O V V O Ge O", "tags": "1110100010101001100111111110100100011111110100100011001110100000010000101121112222212122212111212212111121221121212122222211221222121111121121121111111111111", "positions_angstrom": [[3.973, 2.024, 10.017], [2.629, 7.766, 9.892], [5.776, 5.969, 11.452], [7.817, 4.798, 7.943], [10.442, 3.912, 12.02], [1.522, 1.25, 6.192], [5.402, 3.393, 7.686], [4.64, 0.647, 6.324], [1.774, 1.543, 15.609], [2.52, 8.545, 5.372], [4.121, 4.773, 9.706], [1.077, 5.396, 6.673], [4.354, 0.589, 9.355], [9.558, 6.74, 7.904], [8.636, 4.002, 6.787], [9.5, 0.949, 9.31], [2.981, 7.728, 11.482], [3.071, 0.876, 6.078], [10.462, 2.067, 8.546], [4.166, 8.724, 11.955], [1.716, 8.272, 12.328], [7.668, 6.732, 9.823], [4.154, 0.96, 12.387], [9.708, 5.218, 11.436], [0.083, 1.246, 11.627], [0.158, 8.218, 11.918], [4.985, 10.125, 11.927], [1.106, 8.886, 6.09], [8.227, 5.401, 12.065], [4.436, 5.568, 5.691], [0.708, 10.421, 5.63], [0.736, 2.885, 9.71], [4.964, 9.688, 5.69], [10.241, 6.297, 6.485], [1.336, 2.779, 5.587], [7.816, 9.388, 12.807], [4.425, 5.137, 11.253], [8.339, 10.442, 11.655], [3.745, 2.328, 11.612], [9.671, 0.21, 10.774], [3.29, 6.164, 11.814], [9.568, 4.964, 9.848], [2.011, 4.146, 6.219], [10.384, 9.234, 10.663], [1.316, 8.785, 7.716], [4.153, 4.334, 8.171], [2.207, 2.667, 11.932], [5.995, 3.208, 6.162], [0.04, 7.7, 5.707], [4.352, 5.691, 7.312], [1.771, 7.823, 18.872], [10.432, 6.652, 11.607], [7.597, 3.036, 6.056], [9.241, 5.176, 5.818], [2.977, 10.235, 9.255], [0.737, 2.685, 11.305], [7.262, 6.538, 11.399], [9.753, 3.099, 7.528], [7.453, 7.922, 12.18], [5.626, 4.54, 5.297], [3.855, 8.33, 7.611], [4.02, 8.399, 5.982], [4.667, 7.1, 5.245], [5.421, 1.825, 5.558], [1.115, 1.322, 7.737], [5.393, 10.358, 10.366], [2.792, 3.655, 7.572], [5.012, 0.698, 7.908], [2.661, 8.774, 8.634], [3.067, 4.83, 5.177], [4.526, 3.701, 12.012], [8.626, 5.834, 8.873], [9.626, 7.668, 16.083], [5.67, 5.242, 19.379], [2.077, 1.615, 22.998], [3.943, 7.305, 17.456], [0.217, 8.997, 18.938], [6.949, 7.191, 17.481], [7.327, 8.013, 22.572], [2.075, 5.426, 21.476], [0.327, 8.014, 22.574], [0.327, 2.762, 22.574], [7.327, 6.54, 21.184], [3.425, 9.746, 17.161], [0.326, 9.264, 20.989], [2.039, -0.142, 19.312], [0.327, 1.291, 21.184], [5.578, 6.868, 22.998], [0.327, 4.014, 20.991], [0.36, 4.081, 18.887], [9.075, 9.307, 22.945], [9.723, 8.752, 13.151], [2.162, 4.837, 19.353], [9.034, 7.913, 18.808], [9.076, 1.615, 22.997], [10.163, 0.808, 14.284], [3.827, 8.012, 22.575], [7.326, 1.29, 21.183], [3.946, 3.908, 18.606], [5.576, 5.426, 21.476], [9.178, 5.316, 19.304], [0.126, -0.281, 17.2], [5.422, 7.82, 19.295], [1.639, 9.025, 15.132], [2.076, 6.866, 23.0], [9.024, -0.086, 19.34], [5.576, 0.177, 21.473], [9.076, 6.866, 22.999], [5.595, -0.122, 19.262], [0.849, 2.18, 18.332], [3.824, 4.012, 20.992], [3.317, 8.157, 15.74], [7.326, 9.263, 20.988], [8.868, 6.341, 17.429], [3.825, 9.262, 20.99], [4.819, 4.94, 17.162], [2.074, 9.308, 22.948], [2.076, 0.177, 21.474], [0.327, 6.54, 21.185], [9.077, 0.178, 21.472], [5.576, 1.617, 22.998], [5.576, 4.058, 22.95], [5.119, 8.582, 15.067], [6.955, 9.83, 17.094], [7.326, 2.762, 22.574], [3.827, 1.29, 21.185], [0.866, 3.932, 14.618], [3.826, 6.539, 21.188], [7.324, 4.013, 20.991], [2.074, 4.057, 22.951], [5.652, 1.143, 17.672], [9.077, 5.427, 21.475], [7.129, 8.85, 18.869], [5.557, 0.862, 15.641], [7.759, 4.733, 17.194], [2.135, 0.86, 17.466], [3.544, 8.732, 18.961], [9.076, 4.056, 22.947], [3.706, 1.981, 17.794], [10.227, 9.266, 15.157], [5.577, 9.308, 22.947], [9.355, 1.371, 17.971], [7.381, 3.742, 18.832], [3.827, 2.762, 22.575], [6.323, 9.834, 15.351], [2.352, 6.329, 15.356], [6.241, 10.02, 12.913], [2.444, 4.043, 16.869], [9.793, 2.458, 16.251], [7.91, 9.554, 14.51], [5.611, 2.752, 19.003], [7.487, 1.956, 17.626], [0.342, 2.176, 14.989], [1.497, 4.955, 15.897], [9.166, 2.826, 19.276], [5.436, 6.4, 17.976], [0.181, 5.248, 17.104]]}, "run_times": ["melt and quench of 2 cells with the learned potential PET-MAD, 64 runs (157 atoms): 1,964 to 4,456 s each on 4 vCPUs (AMD EPYC, Intel Xeon).", "r²SCAN relaxation, 128 runs (157 atoms): 90 to 927 s each on 16 vCPUs (AMD EPYC, Intel Xeon).", "HSE06 single point, 4 runs (157 atoms): 409 to 701 s each on 16 vCPUs (AMD EPYC)."]}